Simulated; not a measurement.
{"formula": "BaLaGa", "space_group": "P4/nmm", "property": "relaxed structure and formation energy", "method": {"name": "r²SCAN+rVV10", "program": "dft", "known_error": "On layered crystals in our tests, it missed measured formation enthalpies by 0.08 eV per atom and volumes by 1.9% on average. Its competing phases and elements may have used any of our builds. Put on one zero, their energies agreed within 0.13 meV per atom in nine of ten, but about one magnetic run in fifty ended in another state."}, "notes": ["DFT took every step of the relaxation. No distortion of lower symmetry was looked for, except any that an order of spins or orbitals brings, so the crystal may be unstable against one.", "The hull is built from a list of measured and predicted phases of these elements, in the same method. Most of those were relaxed by a learned potential and then loosely by DFT, which in a few left the potential's cell as it was.", "The states at the Fermi level are averaged over about 0.1 eV.", "Our list of phases has no other structure of this formula, so none was compared.", "r²SCAN+rVV10 can give a metal moments that are too large, or that the real one lacks, and can choose the wrong order."], "caution": "Some of these results are doubtful; see the notes after them.", "values": {"formation_energy_eV_per_atom": -0.395, "energy_above_hull_meV_per_atom": 63, "cohesive_energy_eV_per_atom": 3.56, "band_gap_eV": 0.0, "states_at_fermi_level_per_eV_per_atom": 0.82, "unenhanced_sommerfeld_coefficient_mJ_per_K2_per_mol_of_atoms": 1.94, "density_g_per_cm3": 5.31, "volume_Å3_per_atom": 36.07, "magnetic_order": "antiferromagnetic", "kind_of_order_is_decided_in_this_method": false, "net_moment_μB_per_formula_unit": 0.0, "dimensions_of_bonding": 2, "is_polar": false, "nearest_neighbours_Å": {"La–Ga": 3.18, "Ba–La": 3.48}, "neighbours": {"Ba": "1 La at 3.48 Å, 4 Ga at 3.55 Å and 4 Ba at 4.04 Å", "La": "5 Ga (4 at 3.18 and 1 at 3.73 Å), 1 Ba at 3.48 Å and 4 La at 3.70 Å", "Ga": "5 La (4 at 3.18 and 1 at 3.73 Å) and 4 Ba at 3.55 Å"}, "lowest_mixture_of_other_formulas": [{"formula": "LaGa", "space_group": "Cmcm", "share_of_atoms": 0.667, "formation_energy_eV_per_atom": -0.687, "structure_is_from": "the Materials Project"}, {"formula": "Ba", "share_of_atoms": 0.333}], "energy_above_that_mixture_meV_per_atom": 63}, "structure": {"origin_choice": 2, "cell": {"a": 4.043, "c": 13.239}, "sites": [["Ba", "2c", 0.25, 0.25, 0.1485], ["La", "2c", 0.25, 0.25, 0.4114], ["Ga", "2c", 0.25, 0.25, 0.6932]], "relaxed_in": "r²SCAN+rVV10", "before_relaxation": {"source": "a calculated one from the Alexandria database", "space_group": "Pmmn", "origin_choice": 2, "cell": {"a": 3.929, "b": 4.235, "c": 13.088}, "sites": [["Ba", "2a", 0.25, 0.25, 0.1471], ["La", "2a", 0.25, 0.25, 0.4151], ["Ga", "2a", 0.25, 0.25, 0.6884]]}}, "notes_on_the_results": {"notes": ["The crystal's relaxation began in space group Pmmn with 6 atoms in the primitive cell, and ended within 0.03 Å of the higher symmetry of space group P4/nmm.", "The strongest bonds, judged by their lengths, form layers, and the shortest contact between those is Ba–Ba at 4.86 Å.", "Started from a learned potential's guess instead, DFT relaxes the crystal into another form, which isn't clearly lower.", "The formation energy is relative to bcc Ba, double hcp La and α-Ga.", "The magnetic order is undecided, since the lowest states are too close to rank with confidence."]}, "run_times": {"relaxation_and_ground_state": ["The learned potential PET-MAD, first guess at the structure, which DFT may not use (6 atoms): 9 s on 4 vCPUs (AMD EPYC).", "r²SCAN+rVV10 single point, 11 runs (6 atoms): from 12 s (144 k-points, light settings) to 68 s (144 k-points, spin-polarised, light settings) on 4 vCPUs (Intel Xeon), summing to 6.7 min.", "r²SCAN+rVV10 single point, 10 runs (spin-polarised, light settings): from 8 s (12 atoms, 72 k-points) to 29 s (24 atoms, 54 k-points) on 16 vCPUs, summing to 2.6 min.", "r²SCAN+rVV10 relaxation, 17 runs: from 6 s (6 atoms, 168 k-points, 7 steps) to 2.6 min (12 atoms, 84 k-points, spin-polarised, 10 steps) on 16 vCPUs, summing to 9.2 min.", "r²SCAN+rVV10 single point with band energies (12 atoms, 192 k-points, bands at 125 k-points, spin-polarised): 91 s on 16 vCPUs (Intel Xeon).", "Together these used 4.0 vCPU-hours."]}}